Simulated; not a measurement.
{"formula": "MgAg2Zn3", "space_group": "C2/m", "property": "plasma frequency and Fermi velocity", "method": {"name": "r²SCAN", "program": "The DFT code and BoltzTraP2 26.3.1", "known_error": "In our tests on 28 metals, its plasma frequencies missed the measured ones by 13% in the median and were mostly too high, most of all in the magnets Fe and FeSn, at 1.7 and 2.6 times the measured."}, "notes": ["BoltzTraP2 interpolated the bands from 6282 irreducible k-points. The sums over the Fermi surface are at 300 K, without spin–orbit coupling. The plasma frequency is Drude's, unscreened. All electrons are taken to have one mean free path λ, which isn't calculated. Correlations that make electrons heavier are left out."], "structure": {"cell": {"a": 12.143, "b": 3.869, "c": 9.051, "beta": 116.48}, "sites": [["Mg", "4i", 0.1302, 0, 0.133], ["Ag", "4i", 0.2879, 0, 0.6249], ["Ag", "4i", 0.4501, 0, 0.1263], ["Zn", "4i", 0.0379, 0, 0.3802], ["Zn", "4i", 0.2027, 0, 0.8676], ["Zn", "4i", 0.3826, 0, 0.3851]], "relaxed_in": "r²SCAN", "starting_structure": "a calculated one from the Alexandria database"}, "values": {"plasma_frequency_eV": 7.64, "rms_fermi_velocity_1e5_m_per_s": 12.2, "resistivity_times_mean_free_path_1e-16_ohm_m2": 10.8, "lowest_plasma_frequency_eV": 7.23, "highest_plasma_frequency_eV": 8.26, "resistivity_times_mean_free_path_along_best_axis_1e-16_ohm_m2": 9.5, "resistivity_times_mean_free_path_along_worst_axis_1e-16_ohm_m2": 11.8}, "ground_state": {"method": "r²SCAN", "program": "dft", "energy_above_hull_meV_per_atom": 48, "magnetic_order": "none"}, "notes_on_the_results": {"notes": ["The plasma frequency is 8.26 eV along b, 7.39 at 15° from a and 7.23 at 15° from the normal to the ab plane, with a root mean square of 7.64. On their own k-mesh, these sums have 0.24 states per eV and atom at the Fermi level.", "The resistivity times λ is 9.50 × 10⁻¹⁶ Ω m² along b, 11.2 at 19° from a and 11.8 at 19° from the normal to the ab plane, with a harmonic mean of 10.8."]}, "run_times": {"this_property": ["r²SCAN single point with band energies, 14 runs (12 atoms, 240 k-points): from 14 s (bands at 111 k-points) to 61 s (bands at 1,117 k-points) on 16 vCPUs, summing to 8.4 min.", "BoltzTraP2, band interpolation and Boltzmann transport, 4 runs (12 atoms, 7 bands): from 15 s (314 irreducible k-points) to 34 s (2,235 irreducible k-points) on 4 vCPUs (Intel Xeon), summing to 82 s.", "BoltzTraP2, band interpolation and Boltzmann transport (12 atoms, 7 bands, 6,282 irreducible k-points): 2.1 min on 32 vCPUs (AMD EPYC).", "Together these used 3.5 vCPU-hours."]}}